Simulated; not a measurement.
{"material": "amorphous Zr₆₂Nb₂₄Hf₁₄ oxide", "nominal_atomic_percent": {"Hf": 4.49, "Nb": 7.69, "O": 67.95, "Zr": 19.87}, "how_its_cells_were_made": "The learned potential PET-MAD-S 1.6 cooled 6 melts of about 102 atoms (starting temperature 3600 to 4400 K) at 79 to 97 K/ps, with its pressure corrected to DFT's, to 45% of their starting temperature, and then to 300 K in a few ps. VASP, in r²SCAN+rVV10 without spin, then relaxed each glass's atoms and volume at 0 K. Springs kept the hot anions from pairing. So fast a quench leaves more disorder than a real glass has, and the composition may really crystallise or unmix.", "cell": "Number 4 of 6. One cell's values scatter about the glass's.", "atoms_in_the_cell": {"Hf": 5, "Nb": 8, "O": 70, "Zr": 20}, "structure": {"method": "A learned potential's quench, last relaxed in r²SCAN+rVV10 by our DFT code.", "cubic_cell_side_angstrom": 10.881, "positions_angstrom": {"Hf": [[2.85, 3.7, 7.02], [2.89, 8.87, 2.9], [5.88, 7.71, 2.66], [0.21, 9.79, 10.04], [8.15, 10.6, 1.67]], "Nb": [[2.44, 0.38, 0.63], [5.96, 8.06, 8.3], [1.06, 4.14, 9.28], [10.73, 2.47, 6.27], [6.2, 4.93, 6.57], [8.74, 7.23, 5.34], [8.2, 8.09, 10.63], [8.95, 2.06, 9.51]], "O": [[1.86, 2.42, 5.56], [7.86, 5.7, 6.0], [10.69, 4.22, 5.71], [7.47, 9.22, 9.16], [3.85, 1.75, 0.3], [3.77, 1.97, 3.81], [7.41, 8.55, 1.54], [8.12, 3.72, 10.07], [9.65, 3.83, 1.79], [1.82, 2.37, 1.53], [1.48, 8.09, 9.68], [1.06, 2.79, 7.83], [9.41, 9.49, 0.49], [1.93, 7.65, 6.42], [5.48, 9.93, 7.47], [2.21, 7.09, 1.65], [5.3, 0.49, 5.32], [9.65, 0.11, 9.05], [6.1, 5.86, 1.77], [6.36, 6.08, 8.31], [4.1, 8.19, 8.74], [1.01, 8.25, 3.83], [6.22, 0.11, 1.13], [8.0, 6.19, 10.6], [1.72, 5.38, 7.85], [8.69, 1.34, 0.54], [2.93, 3.61, 9.24], [9.04, 2.35, 5.1], [1.43, 4.72, 0.17], [1.8, 9.4, 1.08], [7.7, 4.2, 3.58], [0.45, 0.44, 0.59], [3.52, 10.81, 2.2], [4.12, 2.15, 6.9], [6.11, 7.68, 10.26], [1.84, 0.11, 9.55], [7.18, 7.93, 4.3], [6.0, 2.35, 2.22], [9.56, 9.24, 5.38], [7.72, 0.04, 6.47], [0.23, 2.56, 3.57], [10.53, 5.51, 9.22], [9.46, 2.47, 7.75], [7.29, 10.75, 3.64], [2.35, 10.24, 4.41], [2.73, 4.73, 5.2], [9.6, 6.37, 3.93], [9.7, 8.16, 9.3], [4.43, 8.31, 1.52], [2.53, 10.43, 6.89], [10.03, 6.74, 1.01], [3.7, 4.24, 2.39], [7.15, 1.46, 9.1], [5.44, 5.06, 4.83], [5.06, 9.4, 3.73], [0.23, 9.29, 7.69], [7.53, 8.29, 6.86], [9.68, 0.45, 2.82], [10.82, 0.52, 5.8], [3.77, 9.93, 10.59], [5.18, 7.66, 6.34], [10.58, 2.97, 10.3], [4.82, 0.96, 9.0], [6.6, 3.2, 6.93], [4.34, 5.12, 7.15], [0.82, 4.98, 3.17], [4.04, 5.89, 10.63], [5.43, 3.68, 10.82], [3.87, 7.24, 3.87], [9.99, 7.13, 6.73]], "Zr": [[2.16, 3.46, 3.6], [5.85, 4.22, 2.97], [3.23, 7.84, 10.85], [8.99, 0.39, 4.75], [3.31, 3.84, 0.45], [5.82, 1.65, 10.76], [0.48, 6.79, 2.51], [3.51, 6.57, 5.67], [6.01, 1.23, 7.34], [6.18, 9.41, 5.48], [6.02, 5.54, 10.39], [9.58, 4.95, 0.11], [9.05, 9.54, 7.66], [3.59, 10.25, 8.62], [10.62, 2.0, 1.65], [0.58, 7.11, 8.1], [3.21, 0.89, 5.48], [5.25, 0.65, 3.06], [9.65, 4.16, 3.9], [0.97, 9.37, 5.69]]}}, "density": {"method": "The volume that VASP's r²SCAN+rVV10 gave after the learned potential's quench.", "known_error": "It was 4% from the measured density (root mean square) in 45 oxide glasses and dense films.", "g_per_cm3": 5.9}, "thermal_conductivity": {"method": "Calculated by the harmonic theory of Allen and Feldman, in r²SCAN+rVV10 without spin, by our plane-wave PAW DFT code. That relaxed the cell's atoms again at its volume, to 0.003 eV/Å, and found its force constants by perturbation theory, at 500 eV and Γ. They were interpolated to 4×4×4 wavevectors, with the long-ranged forces of the Born charges. A mode's diffusivity sums its couplings to the others by the heat flux, and we gave that sum's delta function a Gaussian's standard deviation of 1.1 meV, which is four spacings of the lower half of the modes. The modes have Bose–Einstein statistics, and the structure is frozen at every temperature. Anharmonicity, the long free paths of sound waves, any electrons' heat and a film's interfaces are left out.", "known_error": "It usually reads low, and it failed its check on films. For about 55 bulk oxide glasses at room temperature, it gave a median 0.8 of the measured value, and 0.65 to 1.1 for eight in ten. About a quarter of those were measured as diffusivities, which we multiplied by our own heat capacities. For 19 oxide and nitride films the median was 0.8 too, but that range was 0.5 to 1.6, and it predicted the changes between one laboratory's films no better than assuming none. In–Zn and In–Ga–Zn oxides read 0.45 to 0.75, and no oxide of Hf or Zr could be checked. Other temperatures are nearly unchecked, and the cold values can be much lower still, as Si₃N₄'s was at 100 K.", "at_300_k_w_per_m_k": 0.947, "along_x_y_and_z_at_300_k_w_per_m_k": [0.968, 0.912, 0.96], "by_temperature_w_per_m_k": {"100 K": 0.455, "150 K": 0.646, "200 K": 0.782, "250 K": 0.879, "300 K": 0.947, "400 K": 1.03, "500 K": 1.08, "600 K": 1.1}}, "dielectric_response": {"method": "Perturbation theory in r²SCAN+rVV10 by our DFT code, on a shifted 2×2×2 mesh, with the ions' part from the harmonic modes at Γ. One soft mode can dominate that part in a cell.", "known_error": "These weren't themselves checked against measurements. In 356 oxide cells both constants were a median 2% above those of a method in VASP, whose static constant erred by about 25% against measured oxides. That one was 1.6 to 1.8 times too high for five of nine films with much La or Zr, and only 0.4 to 0.6 of the four highest measured constants, those of Nb₂O₅, SrTa₂O₆, LaLuO₃ and a bismuth borate.", "electronic_dielectric_constant": 4.83, "static_dielectric_constant": 23.3, "mean_born_charges_e": {"Hf": 5.17, "Nb": 6.11, "O": -2.59, "Zr": 5.33}}, "run_times": ["r²SCAN+rVV10 relaxation, perturbation theory with a field and Allen–Feldman sums in our DFT code (103 atoms): 736 s on 16 vCPUs (AMD EPYC)."]}